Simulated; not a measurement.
{"subject": "A step of wet etching: the Si–H bond of SiH₂(NH₂)–H, attacked in water by peracetic acid, as an oxidant, with 3 further water molecules", "context": "The cluster is a free molecule that stands for one site of hydrogen-rich nitride or polysilazane, with no lattice to hold it. The etchant is met in mixtures of HF, H₂O₂ and acetic acid. Clusters and etchants are crossed systematically, so this needn't be a workable etch, and one step's rate isn't a film's etch rate.", "cluster_smiles": "N[SiH2:1][H:2]", "etchant_smiles": "[OH:3][O:4]C(C)=O", "numbered_atoms": "1 is the centre, 2 leaves it, and 3 or an atom like it attacks, and parts from 4. Protons on N, O, S and halogens are free to move, so the names are of the starting forms.", "total_charge": 0, "method": {"search": "A learned potential (OrbMol-v2), with a correction for the solvent that we fitted to DFT, searched at random for the complexes, intermediates and saddles, with protons passing directly or by way of the other molecules. It kept only paths on which the named etchant breaks the named bond, though a water may bind the centre too, and which leave the cluster's other bonds whole. So an attack by another of the molecules, on another bond or on a capping group may be faster. Most of that search ran on a quicker network that we taught to copy the potential, which then refined the lowest. All structures are closed shells, so no path by way of radicals, or of the solid's own electrons and holes, was searched.", "structures_and_vibrations": "B3LYP-D4 in PySCF, in a C-PCM continuum of water with SMD's radii (but at least 2 Å for metals), then converged the lowest candidates, followed each saddle downhill to both its ends by relaxations in short steps, and gave the vibrations, by differences of its forces. Its basis is def2-SVP on H to F, and def2-TZVP on heavier atoms without the main groups' f functions, with diffuse functions on N, chalcogens and halogens. Every structure, vibration and energy here is from DFT or beyond. ", "energies": "Final energies are single points by PySCF, in the def2-TZVPD basis with density fitting, in SMD's continuum of water at 25 °C, with SMD18's radii for Br and I and at least 2 Å for each metal. Elements past Kr have def2's scalar-relativistic core potentials, and there is no other relativity, no spin–orbit coupling and no counterpoise correction. The second continuum is C-PCM, with 1.2 times the van der Waals radii (1.32 Å for H, and at least 2.4 Å for metals) and no surface tensions. The values in a vacuum are on the same structures. There most ions with two or more negative charges don't bind their last electrons, which only the basis holds in. CCSD(T) is a composite estimate of its basis limit in a vacuum, with ωB97M-V's solvation energy added: Hartree–Fock in quadruple zeta, MP2's correlation extrapolated from triple and quadruple zeta (both by PySCF), and Psi4's DLPNO-CCSD(T) less its local MP2 in triple zeta, with its normal cut-offs, but for a tight one on pairs and looser ones on triples. The bases are jun-cc-pV(n+d)Z for H, B to F and Al to Cl, cc-pwCVnZ for the d block, and aug-cc-pwCVnZ less its highest diffuse shell for the heavier p block, with core potentials from Cu on. The d block's outer cores and the heavier p block's d shells are correlated, and other cores are frozen. On 14 small reactions of ours, the local approximation was 0.014 eV (0.6% of their mean size) from canonical CCSD(T) on average, and at most 0.04 eV (3%), and bound every complex a little too weakly.", "charges_and_bond_orders": "Charges, Wiberg's bond orders (both in intrinsic atomic orbitals) and frontier levels are ωB97M-V's in SMD. Atoms are numbered by their lines in that point's own structure, and angles are in degrees.", "free_energies": "A free energy adds to each method's energy the zero-point and thermal terms of a rigid rotor and harmonic oscillator, with Grimme's free-rotor entropy for soft modes, at 1 mol/L. Each state is the lowest arrangement that was found for it, with no symmetry number or entropy of conformers, so values are for one bond. Changes of conformer and of hydrogen bonds, the moves of protons away from an intermediate's centre or within the reactants' and products' complexes, and a metal's uptake of water are all taken to be fast.", "barriers_and_rates": "The barrier is the largest rise in free energy along the path, from the separate reactants, their complex, or any intermediate that is reached before that rise's top. B3LYP-D4, with estimated thermal terms, judges which minima off the path are so reached. But where such a minimum seemed deep enough to raise the barrier, and its way in lay within about 30 kJ/mol of that top, ωB97M-V at 25 °C settles it for all methods. Every method's barrier is along the path that is lowest by ωB97M-V, which needn't be its own lowest. Rates are Eyring's, with no tunnelling or recrossing. The continuum is that of pure water at 25 °C at every temperature, which is a rough stand-in for a hot or concentrated bath, and its own entropy is counted in the energy. Bringing molecules together costs a gas's entropy here, so a barrier from the separate reactants probably grows too fast with temperature, by roughly 15 kJ/mol in 100 K, and these rates give no reliable activation energy."}, "known_errors": "These calculations missed their check against measurements, in every method. On 31 measured rates of molecules in water, ωB97M-V's barriers are 13 kJ/mol (17%) off on average, which is over a hundredfold in rate. It orders 49 of 53 clearly different pairs of molecules' rates rightly, but its differences are about as far off as the measured ones are large. Against 19 etch rates of Si, Ge and their compounds, each taken as one site's barrier, it's 27 kJ/mol (30%) off, and orders only 16 of 21 clear pairs rightly, so it doesn't predict selectivities. Its 22 activation energies are 30 kJ/mol (51%) too low on average. No molecule tested an oxidation, fluoride's attack on Si, or any bond of Si or Ge but Si–O, and nothing tested HfO₂, ZrO₂, a low-k film or any III–V compound but AlN. For Si–Si and Si–H bonds, ωB97M-V's barriers are 4 kJ/mol (5%) off on average against five etch rates of silicon, in baths with no oxidant. In our oxidations by peroxides, ωB97M-V is on average 14 kJ/mol (about 12% of the barrier) above CCSD(T) at 100 highest saddles whose O–O is over 1.7 Å, by up to 49, but on average level with it at 292 shorter ones. So a barrier with a long O–O is probably too high, and its choice between two mechanisms with unlike O–O lengths is unreliable. The products' complex is the lowest oxidised form that was found, which may lie further steps beyond the last saddle. In our own tests, three new searches in place of the one, with an earlier and less thorough way of following them up, moved 102 barriers by 4 kJ/mol (6%) on average, 13 of them by over 10, and by at most 26. Converging and vibrating the structures again in a triple-zeta basis on every atom moved 21 smaller cases' barriers by 1.2 kJ/mol (1.4%) on average, and by at most 4. The forces leave out the grid's response. Adding it, on a finer grid, moved 34 structures' free energies by 0.3 kJ/mol on average (0.4% of a typical barrier), and by at most 3.", "separate_reactants": {"about": "The zero of every level is the cluster alone at 1 mol/L, and the etchant together with its waters at 1 mol/L, each in the continuum.", "cluster": {"centre": "Si2", "centre's_charge": 0.96, "centre's_neighbours": [{"atoms": "Si2–H5", "group": "H, which leaves", "length_ang": 1.484, "bond_order": 0.93, "charge": -0.17}, {"atoms": "Si2–N1", "group": "NH₂", "length_ang": 1.726, "bond_order": 0.86, "charge": -1.05, "hydrogen_bonds_accepted": 0, "angle_from_the_leaving_atom": 108}, {"atoms": "Si2–H6", "group": "H", "length_ang": 1.485, "bond_order": 0.93, "charge": -0.17, "angle_from_the_leaving_atom": 110}, {"atoms": "Si2–H7", "group": "H", "length_ang": 1.493, "bond_order": 0.88, "charge": -0.2, "angle_from_the_leaving_atom": 107}], "highest_filled_eV": -9.718, "lowest_empty_eV": 1.285}, "etchant_with_its_waters": {"molecules": "C₂H₄O₃ + 3 H₂O", "highest_filled_eV": -11.032}}, "mechanism": "oxidation in several steps", "lowest_path_found": [{"point": "the reactants' complex", "molecules": "C₂H₄O₃ + SiH₅N + 3 H₂O", "free_energy_at_25_C_kJ_per_mol": {"ωB97M-V": 20.9, "PBE0-D3(BJ)": 16.1, "r²SCAN-D4": 17.2, "LC-ωPBE-D3(BJ)": 19.5, "CCSD(T)": 21.7, "ωB97M-V in C-PCM": 28.5}, "energy_without_thermal_terms_by_ωB97M-V_kJ_per_mol": -29.5, "centre": "Si2", "centre's_charge": 0.94, "centre's_neighbours": [{"atoms": "Si2–H3", "group": "H, which leaves", "length_ang": 1.482, "bond_order": 0.94, "charge": -0.16}, {"atoms": "Si2–N1", "group": "NH₂", "length_ang": 1.745, "bond_order": 0.82, "charge": -1.0, "hydrogen_bonds_accepted": 1, "angle_from_the_leaving_atom": 107}, {"atoms": "Si2–H14", "group": "H", "length_ang": 1.488, "bond_order": 0.91, "charge": -0.18, "angle_from_the_leaving_atom": 108}, {"atoms": "Si2–H15", "group": "H", "length_ang": 1.481, "bond_order": 0.94, "charge": -0.17, "angle_from_the_leaving_atom": 110}]}, {"point": "held point 1", "what": "No lower saddle was found for this part, in which Si2–O4 forms. In its place this is the structure relaxed with Si2–O4 held apart, from which DFT falls to the bonded side when it's let go.", "force_left_on_that_bond_eV_per_ang": 0.09, "free_energy_at_25_C_kJ_per_mol": {"ωB97M-V": 38.6, "PBE0-D3(BJ)": 32.6, "r²SCAN-D4": 31.4, "LC-ωPBE-D3(BJ)": 35.3, "CCSD(T)": 41.7, "ωB97M-V in C-PCM": 45.1}, "energy_without_thermal_terms_by_ωB97M-V_kJ_per_mol": -8.0, "centre": "Si2", "centre's_charge": 0.94, "centre's_neighbours": [{"atoms": "Si2–H3", "group": "H, which leaves", "length_ang": 1.472, "bond_order": 0.95, "charge": -0.13}, {"atoms": "Si2–N1", "group": "NH₃", "length_ang": 1.822, "bond_order": 0.67, "charge": -0.8, "hydrogen_bonds_accepted": 0, "angle_from_the_leaving_atom": 106}, {"atoms": "Si2–O4", "group": "O(O)", "length_ang": 3.367, "bond_order": 0, "charge": -0.58, "hydrogen_bonds_accepted": 2, "angle_from_the_leaving_atom": 60}, {"atoms": "Si2–H14", "group": "H", "length_ang": 1.476, "bond_order": 0.95, "charge": -0.14, "angle_from_the_leaving_atom": 112}, {"atoms": "Si2–H15", "group": "H", "length_ang": 1.473, "bond_order": 0.96, "charge": -0.13, "angle_from_the_leaving_atom": 113}], "other_imaginary_modes_counted_as_real_per_cm": ["7i"]}, {"point": "intermediate 1", "what": "an adduct", "molecules": "SiC₂H₉NO₃ + 3 H₂O", "free_energy_at_25_C_kJ_per_mol": {"ωB97M-V": -22.6, "PBE0-D3(BJ)": -21.3, "r²SCAN-D4": -25.3, "LC-ωPBE-D3(BJ)": -22.5, "CCSD(T)": -24.0, "ωB97M-V in C-PCM": -19.8}, "energy_without_thermal_terms_by_ωB97M-V_kJ_per_mol": -78.1, "centre": "Si2", "centre's_charge": 0.96, "centre's_neighbours": [{"atoms": "Si2–H3", "group": "H, which leaves", "length_ang": 1.481, "bond_order": 0.91, "charge": -0.19}, {"atoms": "Si2–N1", "group": "NH₃", "length_ang": 2.034, "bond_order": 0.42, "charge": -0.77, "hydrogen_bonds_accepted": 0, "angle_from_the_leaving_atom": 89}, {"atoms": "Si2–O4", "group": "O(O)", "length_ang": 1.839, "bond_order": 0.46, "charge": -0.51, "hydrogen_bonds_accepted": 1, "angle_from_the_leaving_atom": 95}, {"atoms": "Si2–H14", "group": "H", "length_ang": 1.481, "bond_order": 0.91, "charge": -0.19, "angle_from_the_leaving_atom": 117}, {"atoms": "Si2–H15", "group": "H", "length_ang": 1.482, "bond_order": 0.9, "charge": -0.18, "angle_from_the_leaving_atom": 121}]}, {"point": "saddle 1", "what": "Between the two ends of its descents, H3–O4 forms, Si2–H3 breaks and O4–O5 breaks.", "unstable_mode_per_cm": "624i", "that_mode_mostly_changes": ["H3–O4"], "free_energy_at_25_C_kJ_per_mol": {"ωB97M-V": 45.0, "PBE0-D3(BJ)": 26.9, "r²SCAN-D4": -4.3, "LC-ωPBE-D3(BJ)": 60.4, "CCSD(T)": 33.8, "ωB97M-V in C-PCM": 51.1}, "energy_without_thermal_terms_by_ωB97M-V_kJ_per_mol": -12.7, "centre": "Si2", "centre's_charge": 1.06, "centre's_neighbours": [{"atoms": "Si2–H3", "group": "H, which leaves", "length_ang": 1.591, "bond_order": 0.59, "charge": -0.15}, {"atoms": "Si2–N1", "group": "NH₃", "length_ang": 1.926, "bond_order": 0.48, "charge": -0.78, "hydrogen_bonds_accepted": 0, "angle_from_the_leaving_atom": 160}, {"atoms": "Si2–O4", "group": "O(O)", "length_ang": 1.706, "bond_order": 0.66, "charge": -0.55, "hydrogen_bonds_accepted": 0, "angle_from_the_leaving_atom": 65}, {"atoms": "Si2–H14", "group": "H", "length_ang": 1.487, "bond_order": 0.87, "charge": -0.2, "angle_from_the_leaving_atom": 97}, {"atoms": "Si2–H15", "group": "H", "length_ang": 1.485, "bond_order": 0.88, "charge": -0.19, "angle_from_the_leaving_atom": 98}], "other_changing_bonds": [{"atoms": "H3–O4", "length_ang": 1.765, "bond_order": 0.2}, {"atoms": "O4–O5", "length_ang": 1.676, "bond_order": 0.68}]}, {"point": "the products' complex", "molecules": "SiC₂H₉NO₃ + 3 H₂O", "free_energy_at_25_C_kJ_per_mol": {"ωB97M-V": -460.8, "PBE0-D3(BJ)": -453.1, "r²SCAN-D4": -455.1, "LC-ωPBE-D3(BJ)": -461.9, "CCSD(T)": -469.3, "ωB97M-V in C-PCM": -452.8}, "energy_without_thermal_terms_by_ωB97M-V_kJ_per_mol": -533.6, "centre": "Si2", "centre's_charge": 1.31, "centre's_neighbours": [{"atoms": "Si2–H3", "group": "H(O), which leaves", "length_ang": 2.308, "bond_order": 0, "charge": 0.38}, {"atoms": "Si2–N1", "group": "NH₃", "length_ang": 2.021, "bond_order": 0.41, "charge": -0.77, "hydrogen_bonds_accepted": 0}, {"atoms": "Si2–O4", "group": "OH", "length_ang": 1.669, "bond_order": 0.72, "charge": -0.9, "hydrogen_bonds_accepted": 1}, {"atoms": "Si2–O8", "group": "O(C)", "length_ang": 1.835, "bond_order": 0.48, "charge": -0.67, "hydrogen_bonds_accepted": 0}, {"atoms": "Si2–H14", "group": "H", "length_ang": 1.478, "bond_order": 0.85, "charge": -0.22}, {"atoms": "Si2–H15", "group": "H", "length_ang": 1.477, "bond_order": 0.86, "charge": -0.21}]}], "other_minima": [{"point": "intermediate 2", "what": "an adduct", "molecules": "C₂H₄O₃ + SiH₇NO + 2 H₂O", "free_energy_at_25_C_kJ_per_mol": {"ωB97M-V": -10.6, "PBE0-D3(BJ)": -11.6, "r²SCAN-D4": -12.8, "LC-ωPBE-D3(BJ)": -13.5, "CCSD(T)": -8.8, "ωB97M-V in C-PCM": -4.3}, "energy_without_thermal_terms_by_ωB97M-V_kJ_per_mol": -65.8, "centre": "Si2", "centre's_charge": 0.97, "centre's_neighbours": [{"atoms": "Si2–H3", "group": "H, which leaves", "length_ang": 1.483, "bond_order": 0.9, "charge": -0.2}, {"atoms": "Si2–N1", "group": "NH₃", "length_ang": 2.112, "bond_order": 0.38, "charge": -0.76, "hydrogen_bonds_accepted": 0, "angle_from_the_leaving_atom": 85}, {"atoms": "Si2–O10", "group": "OH", "length_ang": 1.785, "bond_order": 0.53, "charge": -0.87, "hydrogen_bonds_accepted": 2, "angle_from_the_leaving_atom": 96}, {"atoms": "Si2–H14", "group": "H", "length_ang": 1.479, "bond_order": 0.91, "charge": -0.19, "angle_from_the_leaving_atom": 121}, {"atoms": "Si2–H15", "group": "H", "length_ang": 1.485, "bond_order": 0.9, "charge": -0.19, "angle_from_the_leaving_atom": 117}]}], "net_reaction": {"about": "That bond's reaction with the neutral reagent, between separate molecules in the continuum with no explicit water, each at 1 mol/L but for water, which is pure. The path's own products may differ from these, as by taking up water. Against eight measured equilibria, ωB97M-V's net reactions are 28 kJ/mol (109%) too favourable for the four in which HF replaces a borate's OH, and 6 (47%) off on average for the rest.", "smiles": "CC(=O)OO + N[SiH3] >> CC(=O)O + N[SiH2]O", "free_energy_at_25_C_kJ_per_mol": {"ωB97M-V": -442.9, "PBE0-D3(BJ)": -433.8, "r²SCAN-D4": -429.5, "LC-ωPBE-D3(BJ)": -444.0, "CCSD(T)": -451.5, "ωB97M-V in C-PCM": -437.9}, "energy_without_thermal_terms_by_ωB97M-V_kJ_per_mol": -449.8}, "other_saddles_or_held_points": {"about": "These are the structures' own B3LYP-D4 energies, with no thermal terms, above the reactants' complex. None is on the paths above.", "list": [{"between": ["intermediate 2", "an adduct"], "is_a_saddle": true, "energy_kJ_per_mol": 4.1, "changing_bonds_ang": ["O–H 1.35", "O–H 1.24", "O–H 1.11", "O–H 1.19"]}, {"between": ["the reactants' complex", "an adduct"], "is_a_saddle": true, "energy_kJ_per_mol": 16.6, "changing_bonds_ang": ["N–H 1.28", "Si–O 2.63", "O–H 1.23"]}]}, "starts_in_the_search": 8781, "series": ["Si–H, with H or NH₂ on the centre, in which what changes is the number of NH₂ groups on the centre", "SiH₂(NH₂)–H with each etchant"], "structures_ang": {"the separate cluster": ["N -0.446 -0.321 -0.923", "Si 0.387 0.194 0.498", "H -0.854 -1.256 -0.936", "H -1.079 0.334 -1.383", "H 1.390 -0.844 0.846", "H 1.064 1.480 0.193", "H -0.462 0.414 1.705"], "the reactants' complex": ["N 0.290 0.256 2.099", "Si -0.415 1.710 2.757", "H 0.697 2.551 3.261", "O 0.061 1.001 -2.010", "O -1.114 1.089 -1.199", "C -1.690 -0.107 -0.953", "C -2.909 0.060 -0.098", "O -1.252 -1.164 -1.360", "O 1.855 0.838 -0.166", "O 3.077 -1.517 -0.906", "O 1.063 -2.020 -2.692", "H 0.800 0.952 -1.297", "H 0.918 -0.249 2.730", "H -1.375 1.480 3.871", "H -1.131 2.407 1.664", "H 0.266 -1.632 -2.268", "H -3.728 -0.530 -0.533", "H -3.202 1.112 0.003", "H -2.680 -0.354 0.897", "H 1.332 0.628 0.657", "H -0.372 -0.420 1.712", "H 3.899 -1.385 -1.402", "H 2.357 0.012 -0.376", "H 2.400 -1.758 -1.587", "H 0.854 -2.961 -2.800"], "held point 1": ["N -1.039 1.592 -0.733", "Si -0.080 2.785 0.255", "H 1.336 2.423 0.083", "O 0.869 -0.427 0.596", "O 0.321 -1.707 0.955", "C -0.992 -1.809 0.797", "C -1.507 -3.160 1.200", "O -1.700 -0.902 0.372", "O 1.837 -0.743 -1.826", "O 0.275 1.030 -3.132", "O 1.635 0.581 2.935", "H -2.008 1.895 -0.897", "H -0.599 1.436 -1.681", "H -0.387 4.112 -0.314", "H -0.548 2.657 1.647", "H 1.369 0.187 2.053", "H -2.250 -3.027 2.001", "H -0.704 -3.822 1.544", "H -2.020 -3.611 0.336", "H 1.470 -0.658 -0.888", "H -1.090 0.650 -0.272", "H 0.896 0.365 -2.728", "H 1.676 -1.662 -2.083", "H 0.840 1.756 -3.438", "H 2.400 0.060 3.217"], "intermediate 1": ["N -0.163 3.288 -1.750", "Si -0.268 1.651 -0.547", "H -1.270 2.366 0.277", "O -0.170 0.180 0.553", "O -1.465 -0.422 0.707", "C -1.532 -1.664 0.193", "C -2.884 -2.268 0.426", "O -0.604 -2.212 -0.371", "O 1.918 -1.341 -1.266", "O 3.512 -0.698 0.961", "O 1.366 -0.299 2.765", "H 0.494 3.158 -2.527", "H -1.071 3.515 -2.170", "H -0.777 0.884 -1.707", "H 1.181 1.805 -0.278", "H 1.411 0.506 3.304", "H -2.763 -3.123 1.109", "H -3.266 -2.649 -0.533", "H -3.590 -1.548 0.858", "H 1.027 -1.543 -0.904", "H 0.144 4.125 -1.244", "H 2.834 -0.543 1.654", "H 2.199 -2.163 -1.696", "H 2.984 -0.931 0.165", "H 0.755 -0.074 2.023"], "saddle 1": ["N 1.700 -1.151 -0.906", "Si 0.233 -2.305 -0.433", "H -1.024 -2.873 0.361", "O -0.105 -1.533 1.050", "O 0.942 -0.320 1.539", "C 0.310 0.800 1.791", "C 1.248 1.901 2.228", "O -0.901 0.975 1.671", "O 0.688 1.452 -1.570", "O -2.845 -0.225 0.167", "O -1.904 0.817 -2.183", "H 1.387 -0.173 -1.097", "H 2.434 -1.096 -0.192", "H -0.473 -2.029 -1.712", "H 1.046 -3.547 -0.472", "H -2.298 0.424 -1.363", "H 0.787 2.457 3.057", "H 1.368 2.589 1.375", "H 2.233 1.518 2.521", "H -0.267 1.280 -1.771", "H 2.143 -1.495 -1.765", "H -2.809 -1.194 0.184", "H 0.682 2.089 -0.840", "H -2.106 0.064 0.755", "H -2.468 1.576 -2.395"], "the products' complex": ["N 1.601 -0.871 2.721", "Si 0.271 0.235 1.677", "H -0.703 -1.119 0.081", "O 0.021 -1.135 0.758", "O 0.152 1.640 -1.105", "C -0.841 1.806 -0.386", "C -2.006 2.662 -0.806", "O -0.973 1.252 0.791", "O 0.422 -0.585 -2.808", "O 1.943 -2.082 -0.983", "O -1.792 -1.226 -1.275", "H 2.025 -0.326 3.479", "H 2.371 -1.212 2.136", "H 1.382 1.162 1.375", "H -0.496 0.413 2.927", "H -1.093 -1.077 -1.958", "H -2.906 2.030 -0.878", "H -1.815 3.142 -1.773", "H -2.204 3.424 -0.037", "H 0.409 0.268 -2.329", "H 1.172 -1.697 3.152", "H 2.792 -1.661 -0.786", "H 1.041 -1.136 -2.276", "H 1.334 -1.775 -0.270", "H -2.108 -2.130 -1.427"], "intermediate 2": ["N -1.157 -2.297 -0.464", "Si 0.639 -1.186 -0.471", "H -0.120 -0.235 -1.320", "O -0.795 2.172 1.606", "O -1.407 2.168 0.311", "C -2.248 1.123 0.127", "C -2.907 1.213 -1.216", "O -2.436 0.259 0.957", "O 3.974 -0.835 1.564", "O 2.133 -0.216 -0.372", "O 1.723 2.109 0.916", "H -1.473 -2.536 -1.408", "H -1.074 -3.177 0.055", "H 0.481 -1.173 1.000", "H 1.234 -2.371 -1.140", "H 0.189 2.139 1.354", "H -3.963 1.485 -1.059", "H -2.431 1.961 -1.862", "H -2.873 0.221 -1.687", "H 3.322 -0.651 0.844", "H 4.302 -1.727 1.376", "H -1.909 -1.758 -0.022", "H 2.574 -0.047 -1.220", "H 2.305 2.107 1.692", "H 1.917 1.255 0.438"]}, "run_times": ["search by a learned potential (OrbMol-v2) plus a model of solvation (25 atoms): 773 s on 32 vCPUs (AMD EPYC).", "convergence of saddles, with the descents to their ends, by B3LYP-D4 in C-PCM water, in PySCF, 5 runs (25 atoms): 406 to 752 s each on 8 vCPUs (AMD EPYC, Intel Xeon).", "relaxation of the lowest candidates by B3LYP-D4 in C-PCM water, in PySCF, 4 runs (25 atoms): 285 to 479 s each on 8 vCPUs (AMD EPYC, Intel Xeon).", "vibrations by B3LYP-D4 in C-PCM water, in PySCF, 7 runs (18 to 25 atoms): 214 to 668 s each on 16 vCPUs (AMD EPYC, Intel Xeon).", "search by a learned potential (OrbMol-v2) plus a model of solvation, 4 runs (7 to 9 atoms): 22 to 279 s each on 4 vCPUs (AMD EPYC).", "relaxation of the lowest candidates by B3LYP-D4 in C-PCM water, in PySCF, 5 runs (7 to 18 atoms): 19 to 246 s each on 4 vCPUs (AMD EPYC).", "vibrations by B3LYP-D4 in C-PCM water, in PySCF, 4 runs (7 to 9 atoms): 32 to 72 s each on 4 vCPUs (AMD EPYC).", "search by a learned potential (OrbMol-v2) plus a model of solvation (18 atoms): 634 s on 16 vCPUs (AMD EPYC).", "def2-TZVPD single points in PySCF, in four functionals in SMD water, and in ωB97M-V also in C-PCM and a vacuum, 11 runs (7 to 25 atoms): 44 to 1,249 s each on 4 vCPUs (AMD EPYC, Intel Xeon)."]}